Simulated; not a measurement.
{"formula": "Y12Co5Ga", "space_group": "Immm", "property": "orbital make-up of the electronic states", "method": {"name": "r²SCAN, with Löwdin's projections of the states", "program": "our DFT code", "known_error": "In our tests on 61 crystals, our DFT code and VASP agreed within 0.05 eV on a centre and 1 point on a share nine times in ten, but another choice of orbitals often changes a share by 10 to 60% of itself, and typically moves a centre by 0.1 eV, or by 0.3 for an early metal's d and 0.7 for a metal's p."}, "notes": ["Our DFT code projects the states on free atoms' orbitals, made orthogonal by Löwdin's method, and our own script averages over energy, so counts and shares are approximate.", "A shell's centre is the mean energy of the middle 80% of its filled states, over all its element's atoms, and its marks are the means around their 10% and 90% points. Its count includes its share of the bonds, so a formally empty shell has one too.", "Energies are from the Fermi level, and states are counted down to −12 eV, or −17 for Y 4d, Ga 4s and Ga 4p. A shell may have gaps between its marks, so its centre is a mean and needn't be a level. Weight in a distant band can pull a mark far out, and the centre too.", "Densities of states are of both spins, and are converged to about 5%, except beside narrow peaks and in dips. Those at the Fermi level are averaged over about 0.1 eV, so beside a steep edge they take in its tail.", "The rest of the states lies in shells that aren't named, such as most elements' outer s, or in no orbital, as between the atoms. Most metals' empty p shells aren't projected on, so their neighbours' counts and shares take in part of that weight.", "The d shell of Y is wide enough to take in part of the neighbours' states, so its weight in the filled states and at the Fermi level can be too high.", "The remaining notes are on the crystal's structure and ground state.", "r²SCAN puts the magnetic metals Cr, Fe and Co too low in energy beside many of their compounds, so one that has been made can seem unstable, most of all where that element is among its competing phases.", "r²SCAN can give a metal moments that are too large, or that the real one lacks, and can choose the wrong order."], "structure": {"cell": {"a": 9.407, "b": 9.515, "c": 9.836}, "sites": [["Y", "8l", 0, 0.1951, 0.2201], ["Y", "8m", 0.2981, 0, 0.3182], ["Y", "8n", 0.285, 0.1819, 0], ["Co", "2a", 0, 0, 0], ["Co", "4g", 0, 0.3813, 0], ["Co", "4j", 0.5, 0, 0.1094], ["Ga", "2c", 0.5, 0.5, 0]], "relaxed_in": "r²SCAN", "starting_structure": "a calculated one from the Alexandria database"}, "values": {"filled_shells": {"Y 4d": {"electrons_per_atom": 2.1, "centre_eV": -1.44, "lower_mark_eV": -3.1, "upper_mark_eV": -0.3}, "Co 3d": {"electrons_per_atom": 7.9, "centre_eV": -1.92, "lower_mark_eV": -3.1, "upper_mark_eV": -0.8}, "Ga 4s": {"electrons_per_atom": 1.2, "centre_eV": -5.94, "lower_mark_eV": -6.3, "upper_mark_eV": -3.9}, "Ga 4p": {"electrons_per_atom": 2.7, "centre_eV": -1.39, "lower_mark_eV": -2.9, "upper_mark_eV": -0.4}}, "states_at_the_fermi_level_per_eV_per_atom": 0.63, "mean_states_per_eV_per_atom_in_ranges_from_the_fermi_level": {"−1.5 to 0 eV": 1.15, "−0.3 to 0 eV": 0.66, "0 to 0.3 eV": 0.69, "0 to 1.5 eV": 1.08}, "shares_at_the_fermi_level_percent": {"Y 4d": 62, "Co 3d": 17, "Ga 4p": 3, "the rest": 17}, "states_at_the_fermi_level_per_eV_per_atom_of_its_element": {"Y 4d": 0.58, "Co 3d": 0.39, "Ga 4s": 0.017, "Ga 4p": 0.37}}, "ground_state": {"method": "r²SCAN", "program": "our DFT code", "energy_above_hull_meV_per_atom": 8, "magnetic_order": "antiferromagnetic"}, "notes_on_the_results": {"notes": ["Within 1.5 eV of the Fermi level the density of states, per eV and atom and averaged over about 0.1 eV, is highest (1.59) at −1.20 eV. Within 1.5 eV of the Fermi level it is lowest (0.57) at +0.45 eV."]}, "run_times": {"this_property": ["Our DFT code, r²SCAN single point with density of states (36 atoms, 4×4×4 k-mesh, 7×7×7 k-mesh for the density of states, spin-polarised): 6.9 min on 16 vCPUs (AMD EPYC)."]}}